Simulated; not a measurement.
{"formula": "PdIn", "space_group": "Pm-3m", "property": "relaxed structure and ground state", "method": {"name": "optB88-vdW", "program": "VASP 6.6.1", "in_general": "The crystal is relaxed with density functional theory in VASP, a plane-wave PAW code, using optB88-vdW, a nonlocal van der Waals functional, with spin. DFT starts from a learned potential's guess (PET-MAD or PET-OMat) where that lies near the starting structure, and from the starting structure too where the guess goes far. A few collinear magnetic orders are tried wherever a moment survives, and the relaxation keeps the starting symmetry unless such an order lowers it. All this is at 0 K, for perfectly ordered crystals, without zero-point energy, spin–orbit coupling or a Hubbard U. VASP gives the energies, forces and stresses, and our own optimiser moves the atoms and the cell, with the stress corrected for the finite cutoff."}, "structure": {"cell": {"a": 3.303}, "sites": [["Pd", "1a", 0, 0, 0], ["In", "1b", 0.5, 0.5, 0.5]], "relaxed_in": "optB88-vdW", "starting_structure": "a calculated one from the Materials Project", "before_relaxation": {"space_group": "Pm-3m", "cell": {"a": 3.272}, "sites": [["Pd", "1a", 0, 0, 0], ["In", "1b", 0.5, 0.5, 0.5]]}}, "values": {"volume_Å3_per_atom": 18.02, "density_g_per_cm3": 10.19, "formation_energy_eV_per_atom": -0.462, "band_gap_eV": 0.0, "magnetic_order": "none"}, "notes_on_the_results": {"notes": ["Relaxed PdIn: space group Pm-3m, 2 atoms in the primitive cell, 18.02 Å³ per atom, 10.19 g/cm³", "Neighbours: Pd has 8 In at 2.86 Å and 6 Pd at 3.30 Å. In has 8 Pd at 2.86 Å and 6 In at 3.30 Å.", "Formation energy: −0.462 eV per atom, from fcc Pd (space group Fm-3m, ferromagnetic in optB88-vdW, unlike the real metal) and tetragonal In (space group I4/mmm).", "Magnetism: no moments. No lower state came from starting with parallel spins.", "Band gap (optB88-vdW): none, so it is a metal. The density of states at the Fermi level, averaged over about 0.1 eV, is 0.41 per eV per atom."]}, "run_times": {"this_calculation": ["VASP, optB88-vdW single point, 3 runs (2 atoms, light settings): from 11 s (1,024 k-points) to 23 s (1,024 k-points, spin-polarised) on 16 vCPUs (AMD EPYC), summing to 53 s.", "The learned potential PET-OMat, finite-difference Hessian to precondition DFT's relaxation, 2 runs (2 atoms): 11 to 12 s each on 4 vCPUs (Intel Xeon).", "VASP, optB88-vdW relaxation, 2 runs (2 atoms, 3 steps): 42 s (1,372 k-points) and 61 s (3,456 k-points) on 16 vCPUs (AMD EPYC).", "VASP, optB88-vdW single point with band energies (2 atoms, 1,372 k-points, bands at 118 k-points): 34 s on 16 vCPUs (AMD EPYC).", "Together these used 52 vCPU-minutes."]}}